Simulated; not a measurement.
{"formula": "Co2IrGa3", "space_group": "P4/mmm", "property": "optical response and colour of a metal", "method": {"name": "r²SCAN", "program": "dft", "known_error": "In our tests on 21 metals, its reflectance near 633 nm missed the measured one by 4 percentage points in the median, but by 19 to 28 in copper, TiN and AuAl₂, and in an earlier test by 38 in VN."}, "notes": ["The spectrum is that of independent particles, without local fields or spin–orbit coupling. The free electrons' damping isn't calculated, but taken as 0.1 eV. The transitions between bands are smeared by 0.1 eV, and their lifetimes, which would smooth peaks and dips, are left out.", "A reflectance is a flat surface's at normal incidence, and the colour is that of its mirror reflection in daylight. They and ε are means over polarisations. The film is free-standing and has that mean ε, and the sunlight is AM1.5G. The sphere is far smaller than the wavelength, and a value for a range is a mean over photon energy.", "These are the figures of the magnetic order that is given, and can change much with that order. The plasma energy and colour can be far off if the moments are false.", "The lowest plasmon is taken as the first energy at which ε₁ rises through zero with an ε₂ under 2, or under 5 if that zero is sharp. The strongest peak of energy loss can lie far higher. Over 8 eV ε₁ often grazes zero, so the plasmon can be many eV wide, and another zero could have counted. Its energy hasn't been tested against measurement.", "The remaining notes are on the crystal's structure and ground state.", "r²SCAN puts the magnetic metals Cr, Fe and Co too low in energy beside many of their compounds, so one that has been made can seem unstable, most of all where that element is among its competing phases.", "r²SCAN can give a metal moments that are too large, or that the real one lacks, and can choose the wrong order."], "values": {"unscreened_plasma_energy_of_free_electrons_eV": 4.52, "least_unscreened_plasma_energy_over_polarisations_eV": 3.37, "polarisation_of_plasmon_and_onset": "across c", "lowest_plasmon_eV": 20.09, "interband_onset_eV": null, "reflectance_percent": {"450 nm": 43, "550 nm": 47, "633 nm": 50, "650 nm": 50}, "permittivity_at_633_nm": {"ε1": 1.7, "ε2": 17}, "interband_ε2": {"0.5 eV": 34, "0.75 eV": 31, "1 eV": 21, "1.25 eV": 18, "1.5 eV": 18, "2 eV": 17, "3 eV": 11, "5 eV": 8.6}, "colour_CIELAB": {"L*": 74, "a*": 0, "b*": 4, "C*": 4}, "sunlight_absorbed_by_an_opaque_piece_percent": 47, "daylight_through_a_10_nm_film_percent": 29, "width_of_hyperbolic_range_eV": 0.0, "absorption_of_a_small_sphere_in_water_um2_per_um3": {"400 to 700 nm": 17, "700 to 1350 nm": 6.6}, "mean_interband_ε2_from_800_to_2500_nm": 23}, "structure": {"cell": {"a": 2.944, "c": 8.591}, "sites": [["Co", "2g", 0, 0, 0.3399], ["Ir", "1a", 0, 0, 0], ["Ga", "1d", 0.5, 0.5, 0.5], ["Ga", "2h", 0.5, 0.5, 0.1827]], "relaxed_in": "r²SCAN", "starting_structure": "a calculated one from the Alexandria database"}, "ground_state": {"method": "r²SCAN", "program": "dft", "energy_above_hull_meV_per_atom": 40, "magnetic_order": "antiferromagnetic"}, "notes_on_the_results": {"notes": ["The free electrons' plasma energy is 4.52 eV (5.0 across c and 3.4 along c). The plasmon is given for light polarised across c, where the crystal conducts best. That polarisation's ε₁ first rises through zero at 1.48 eV, but with an ε₂ of 17 that is too damped to count as a plasmon. The lowest zero that is sharp, or has little loss, is the plasmon at 20.09 eV.", "Up to 8 eV, the mean ε₂ of the transitions between bands has a local peak of 14 at 6.8 eV. For light polarised across c, the ε₂ of the transitions between bands is already over 1 at 0.3 eV, the lowest energy that is looked at, so no onset is given. A clear window, in which it stays under 1 just above the plasmon, is looked for only where the plasmon lies under 5 eV.", "The absorption of a small sphere of it in water has no strong, clear peak between 0.5 and 5 eV, but rises to 37 μm² per μm³ by 5 eV. The sphere's plasmon needs ε₁ near −3.5 and a small ε₂.", "From 0.91 eV to 1.47 eV, ε₁ is negative for one polarisation and positive for another. But to count as hyperbolic it has to be larger in size than ε₂ in both, and no such range is 0.05 eV wide. Within that stretch it comes nearest at 1.18 eV, where ε is −8.2 + 19i across c and 8.3 + 19i along c."]}, "run_times": {"this_property": ["r²SCAN single point with independent-particle optics (6 atoms, 1,152 k-points, 86 bands, k·p interpolation between the k-points, spin-polarised): 2.1 min on 4 vCPUs (AMD EPYC)."]}}